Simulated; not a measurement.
{"formula": "MnNi6Ga", "space_group": "P4/mmm", "property": "magnetic moments under pressure", "method": {"name": "r²SCAN, from cells of slightly less and more volume with the shape and atoms relaxed, at 0 K", "program": "dft", "known_error": "In our tests of r²SCAN on three strongly magnetic metals, the net moment's fall with pressure was within 12% of the measured one in two of them, but three times too small in YFe₂, and in 29 crystals whose d ln m/d ln V was 1 or more, another meta-GGA found no magnetic order in half, and typically differed by a factor of two in the rest."}, "notes": ["The remaining notes are on the crystal's structure and ground state.", "r²SCAN can give a metal moments that are too large, or that the real one lacks, and can choose the wrong order."], "values": {"log_moment_slope_with_log_volume": 0.85, "hydrostatic_bulk_modulus_GPa": 192}, "structure": {"cell": {"a": 3.556, "c": 7.036}, "sites": [["Mn", "1a", 0, 0, 0], ["Ni", "1c", 0.5, 0.5, 0], ["Ni", "1d", 0.5, 0.5, 0.5], ["Ni", "4i", 0, 0.5, 0.2512], ["Ga", "1b", 0, 0, 0.5]], "relaxed_in": "r²SCAN", "starting_structure": "a calculated one from the Alexandria database"}, "ground_state": {"method": "r²SCAN", "program": "dft", "energy_above_hull_meV_per_atom": 4, "magnetic_order": "ferromagnetic"}, "notes_on_the_results": {"notes": ["With 2% less and more volume (steps of 0.02 in ln V), and the shape and atoms relaxed, in the same magnetic order, the pressure changes by +4.02 and −3.66 GPa, which is a bulk modulus of 192 GPa. Each 1% of volume changes a by 0.34% and c by 0.32%.", "The integral of the spin density's size, which is 0.99 μB per atom, changes by −1.76% when squeezed and by +1.65% when stretched, so d ln m/d ln V is 0.85. The net moment changes by −0.103 and +0.094 μB per formula unit."]}, "run_times": {"this_property": ["r²SCAN relaxation in a fixed cell, 5 runs (8 atoms, 968 k-points, spin-polarised): from 17 s (1 step) to 33 s (2 steps) on 16 vCPUs (Intel Xeon), summing to 1.9 min."]}}